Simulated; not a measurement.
{"film": "Rh", "face": "Rh(111)", "precursor": "Rh(CH2CHCH2)(CO)2", "co_reactants": ["CH3CH2I", "H2"], "about": "A calculated cycle of thermal atomic layer deposition (ALD), in growth on one face of the film itself, so it says nothing of nucleation on another material. Its values are calculated, and use a measurement only where they say so. The precursor and the process may never have been tried, and volatility wasn't calculated. * marks an adsorbed species, (g) a gas and (s) a solid. Formulas show which atoms are joined, and no multiple bonds.", "caveat": "In rev-vdW-DF2's tests of this slab with Cl, CO and an adatom, a finer k-mesh than the energies' moved an energy of adsorption by up to 0.01 eV (0.6%), a wider cell (where the site was the same) by 0.04 eV (2.1%), and more held layers by 0.06 eV (3.0%), where the percentages are of those energies' mean size. The clean slab has no moment in rev-vdW-DF2, but r²SCAN+rVV10 has a magnetic state that is 3 meV an atom lower, which isn't used.", "series": ["Thermal ALD on Rh(111) with CH3CH2I and then H2, in which the metal's precursor changes", "Thermal ALD on Rh(111) from Rh(CH2CHCH2)(CO)2, in which the co-reactant changes", "Thermal ALD from Rh(CH2CHCH2)(CO)2 and CH3CH2I and then H2, in which the film or its face changes"], "conditions": "Rh(CH2CHCH2)(CO)2 at 10 Pa for 2 s, then CH3CH2I at 100 Pa for 10 s, then H2 at 100 Pa for 10 s, each followed by 5 s in vacuum.", "method": {"slab": "The slab was cut from the crystal at rev-vdW-DF2's lattice (a = 3.811 Å), and is 6.6 Å thick, with its lowest 50% of atoms held.", "dft": "Plane-wave PAW DFT in our DFT code. Each adsorbed fragment and each step was calculated alone on a slab about 11 to 14 Å wide. Learned potentials proposed poses and paths, and rev-vdW-DF2 gave the structures and the adsorbates' harmonic vibrations. r²SCAN+rVV10, optB88-vdW and RPBE are single points on those. optB88-vdW is close kin to rev-vdW-DF2, so their agreement shows little. RPBE has no dispersion, and can leave a molecule unbound on those structures, which acts as a false barrier to its landing, so its kinetics means little for bulky precursors.", "network": "The steps were listed by rule: the loss of each ligand, the scissions of small fragments, chosen transfers of H and of ligands, and the ways to volatile products. A step outside that list may be faster. A metal complex or silane that any of our cycles doses is taken only in the pose in which it lands, even where a step makes it on the face. Some have a form that is lower by 0.2 to about 2 eV, so such a step can be far too slow. A larger ligand breaks down only by the one or two routes that a rough search with the learned potential PET-MAD found easiest, and takes H in one order. That choice matters: for one Ru precursor, adding other cycles' carbon fragments cut the growth 7 to 600 times, and the precursor's own deposition thousands of times.", "rates": "Harmonic transition-state theory, on the adsorbates' own modes less a saddle's lowest, with those under 50 cm⁻¹ raised to that, and ideal gases with their full entropy. There's no tunnelling, and equivalent paths count once. Diffusion and a molecule's landing in its adsorbed state are assumed to have no barrier. An atom joins or leaves a solid, with no barrier, as a bare adatom. On a flat face a lone one usually lies well above the solid, so the last ligand may leave more easily at a real step or island. A metal atom can also do so with one of the face's O, as at a kink, and in a further run with one halogen. Either can give etching, which may or may not be real. Where DFT's layers of a compound film's own elements, or of Al or Zn, gather into islands, atoms also pass straight between those and the solids, which can speed etching as well as growth, though a step's values are a lone adatom's. Other atoms first have to leave theirs.", "simulation": "Our own mean-field rate equations, with 15 sites a nm² and nothing fitted to measurements, ran from the clean face for up to 100 cycles. Residues can go on building up for thousands, so even a growth that isn't marked as still changing may later fall, or stop. By-products never return, one with a metal, Si or B but no C or H leaves no faster than its vapour pressure in that functional allows (where it isn't also a reactant, and the calculated solids and 100 Pa of O2 can make it up; RPBE's is often many powers of ten above the others', and can give false etching), and the face keeps its structure. In a cycle, residues stay on top and block the face, and a solid that their chemical potentials favour is only noted. The precursor was also run by itself, on the steps that all its cycles on this face share, and once more with its metal's carbides, nitrides, oxides and phosphides free to grow and one atomic layer of the film within reach. Any carbon of its own can also become graphite, with no barrier, in a third such run, and in no other. In those three its own O, and its N except on a nitride, are crowded as its other fragments are. No other solid has a surface of its own, so the model can miss the growth of an oxide that ends a real window. The cycles ended sooner only where they repeated exactly, or were very slow to integrate. Any others are marked as still changing if their deposit varied by over 5% plus 0.005 atoms a nm² in the last 30, unless they swing. A swing's mean can depend on the time steps. Bare foreign adatoms that are under 1e-20 a site name no solid, unless the face also holds islands of them, or bare carbon chains.", "crowding": "A fragment's binding weakens as in DFT's layers of it, or of one with the same two or more atoms other than H, and steeply beyond the densest, which a small cell can make too sharp for a large ligand. Any other, and NH3, is raised by the layer's spreading pressure times its van der Waals footprint, and if it's volatile by at most its binding. Any attraction in DFT's layers is left out, unless single atoms gather into islands. A gas with a calculated vapour pressure counts as volatile above 1e-4 Pa, a sharp switch that can itself start or stop the growth. Only this cycle's own layers lend their curves, so another cycle on this face may crowd the same fragment differently. A molecule that may lie on top of the layer takes almost no room, so one that evaporates slowly can pile up past a layer. A metal complex's saddle is raised as its reactants are, and any other by the mean of its two sides. There are no hydrogen bonds between unlike species, so NH3 and H2O are hindered too much. In 5678 of our rev-vdW-DF2 calculations of a fragment or a saddle in a layer of another, made after this rule was chosen, the mean rise was 0.52 eV, and 0.80 eV by this rule, whose mean error was 0.50 eV (77% of the rises' mean size). 40% of those layers were of O, CO, Cl or F, and 75% on pure metals. A full layer can jam, since a step's products need their whole size in it, which can give a false lack of growth. Growth can be very sensitive to those sizes: making one residue 7% smaller cut one cycle's a hundredfold, and giving fragments that differ only in H their own sizes, in place of one, moved some onsets by over 200 K, in several functionals alike. The model also assumes that H crowds only H, that bare metal atoms crowd only each other, that a co-reactant's own O, N, halogen, Si, B, Al or Zn species crowd only each other (but for O beside a halide or oxide precursor), and that all the rest crowd each other. In DFT's layers those groups do crowd each other. The assumption stands in for a real layer's defects and for reactions on top of it, so the groups' amounts can add up to more than a real face holds. One further run has a single group. Where a layer was calculated in two cells, and its lone fragment binds more strongly in the wider one than in the narrower, that gain is left out, as is any smaller repulsion."}, "checks_against_measurements": ["This model missed our pass mark against published processes (70% of each outcome right, and temperatures within 50 K, better than guessing their median and 75% in order). So did an earlier version, whose cases guided its changes. It ran at its own doses, on flat faces, and is fitted to no case, but wasn't built blind to any. Growth counted, self-limited or not, at any temperature that the paper tried, unless one foreign solid stayed favoured. The figures are rev-vdW-DF2's. Its new cases are too few for a pass. Of 6 processes that grew the metal, it grew it in 3, but all of those are just old cases with one more dose. In 6 that grew an oxide or a nitride, it grew no metal, but nothing else either. For 7 precursors, its temperatures of decomposition were a mean 219 K from the published ones (42% of the absolute temperature; +162 K with its sign), or 120 K (23%; +40 K) if their carbon can become graphite, against 85 K for guessing their median. Many of the published ones are only upper bounds, and one is disputed. On the old cases, which are no test of the changes, it grew the metal in 19 of the 24 that did (RPBE in 4, and rev-vdW-DF2 in 2 if every adsorbate crowds every other), and wrongly in 3 of the 11 that didn't. It was off by 78 K (16%; +58 K) in 18 lowest reported temperatures of growth, against 47 K for guessing, and by 267 K (50%; +255 K) in 8 of decomposition, or 126 K (24%; +37 K) with graphite, against 86 K. Temperatures outside 50 to 650 °C count as those ends, and without graphite 9 of the 15 precursors didn't decompose below 650 °C. Most of the processes that grew the metal burn the ligands of Ru, Rh or Ir, and none confirms the model's growth from a chloride, or of a silicide or an aluminide.", "Against the tabulated enthalpies of 26 whole reactions of 12 precursors (halides, carbonyls and RuO₄), for each molecule of precursor, the mean absolute error was 1.57 eV (47% of the mean size) in rev-vdW-DF2, 1.59 (47%) in r²SCAN+rVV10, 1.94 (57%) in optB88-vdW and 1.76 (52%) in RPBE. Every one was too far uphill in every method, so the methods' spread doesn't show this error. VASP repeated three of them in all but RPBE, and was a further 0.05 to 0.36 eV uphill (2% to 13% of the error). In rev-vdW-DF2, 93 differences between them of over 0.3 eV (5.1 on average) were 15% off, and 95% had the right sign. So rev-vdW-DF2 missed our pass mark (0.5 eV and 15%). For 3 that burn two precursors' ligands, the mean absolute error was 5.53 eV (8.9% of the mean size) in rev-vdW-DF2, 4.46 (7.1%) in r²SCAN+rVV10, 5.67 (9.1%) in optB88-vdW and 4.88 (7.8%) in RPBE. So rev-vdW-DF2 missed our pass mark (the same).", "Against 15 barriers of small molecules on Ru, Rh, Ir and NiAl, derived from measurements (three are those of functionals that match molecular beams, one of them RPBE), the mean absolute error was 0.41 eV (46% of the mean size) in rev-vdW-DF2, 0.50 (55%) in r²SCAN+rVV10, 0.35 (39%) in optB88-vdW and 0.16 (18%) in RPBE. On average rev-vdW-DF2 put the 7 from the gas 0.56 eV (77%) too low, the 5 splittings on the surface 0.29 eV (31%) too low and the 3 recombinations 0.28 eV (22%) too high. In rev-vdW-DF2, 29 differences between them of over 0.2 eV (0.87 on average) were 58% off, and 86% had the right sign. So rev-vdW-DF2 missed our pass mark (0.2 eV and 25%, with differences under 50% off and 85% right in sign). RPBE met it. Trends between faces are barely tested. No measured case had a halogen, a precursor or a large ligand, or was on Mo or a silicide.", "Against 9 binding energies of H, O and small molecules on Ru, Rh and Ir, derived from measurements, the mean absolute error was 0.33 eV (29% of the mean size) in rev-vdW-DF2, 0.49 (43%) in r²SCAN+rVV10, 0.33 (29%) in optB88-vdW and 0.29 (25%) in RPBE. In rev-vdW-DF2, all of them were too strong. RPBE's error is mostly that of NH₃ and two alkanes, which it binds too weakly or not at all. In rev-vdW-DF2, 7 differences between them of over 0.2 eV (0.61 on average) were 25% off, and 100% had the right sign. So rev-vdW-DF2 missed our pass mark (0.2 eV and 25%, with differences under 50% off and 85% right in sign). Trends between faces are barely tested. No measured case had a halogen, a precursor or a large ligand, or was on Mo or a compound."], "this_network": {"fragments": 58, "steps": {"with a saddle": 82, "with no saddle on their lowest proposed path": 1, "with an estimated top": 2, "dropped, since a fragment of theirs falls apart by itself": 3}, "layers": 12}, "how_steps_are_given": "Each functional's list is the reaction energy and the barrier (electronic, in eV), and log10 of the rate constant per second at 200, 300 and 400 °C. All are for the bare face, and count from reactants that lie apart, so crowding changes them. A rate is the constant times each reactant's coverage, and a landing's is for one site at its dose's pressure. The bonds and the prefactor are rev-vdW-DF2's, and the prefactor goes with the electronic barrier at 300 °C. The lists of fastest steps rank only scissions, chosen transfers and desorption, and not additions or most other reverse steps, which may be faster.", "cycle": {"simulation": "rev-vdW-DF2's at 200 °C", "outcome": "self-limited growth", "its last cycle's balance for each Rh atom, to two figures, without traces but with side reactions, which an endless supply of gas can make huge": "Rh(CH2CHCH2)(CO)2(g) + 1.9 H2(g) → Rh(s) + 0.46 CH3CHCH2(g) + 0.09 C2H2(g) + 2 CO(g) + 1.4 CH4(g)", "route": "One closed route along that cycle's net flows, for one unit of Rh. Others run beside it, so its net reaction needn't be the balance. On balance this route takes up no CH3CH2I.", "net": {"reaction": "Rh(CH2CHCH2)(CO)2(g) + 1/2 H2(g) → Rh(s) + CH3CHCH2(g) + 2 CO(g)", "electronic energy, and free energy at 200, 300 and 400 °C with each gas at 1 bar, in eV": {"rev-vdW-DF2": [0.66, -0.41, -0.63, -0.84], "r²SCAN+rVV10": [0.69, -0.37, -0.59, -0.81], "optB88-vdW": [0.62, -0.44, -0.66, -0.88], "RPBE": [0.76, -0.31, -0.53, -0.74]}, "agreement": "The functionals agree on the sign at 300 °C, where they differ by up to 0.13 eV, or 22% of its mean size.", "by_other_methods": {"about": "Enthalpy at 298 K, partly from measurement. The gases and the solid's free atoms are in each method, in Gaussians, with rev-vdW-DF2's vibrations. The atoms condense by their elements' measured enthalpies of sublimation (CRC Handbook, 2000), and a compound forms from its elements in rev-vdW-DF2. It has no spin–orbit coupling, whose lowering of a heavy atom would put deposition further downhill. No rate or simulation uses it. Against the tabulated enthalpies of 12 reductions of gaseous halides and oxides by H₂, the mean absolute error was 0.46 eV (20% of the mean size) in ωB97M-V, 0.55 (23%) in ωB97M(2) and 0.35 (15%) in CCSD(T). So ωB97M-V missed our pass mark (0.5 eV and 15%). On the 26 reactions by which the slabs' methods were checked, the mean absolute error was 0.72 eV (21% of the mean size) in ωB97M-V, 0.85 (25%) in ωB97M(2) and 0.32 (9.4%) in CCSD(T). On the 3 that burn ligands, the mean absolute error was 1.68 eV (2.7% of the mean size) in ωB97M-V, 1.68 (2.7%) in ωB97M(2) and 0.32 (2.1%) in CCSD(T) (on the 1 that gave a value). No scored case had Rh or Ir.", "enthalpy_at_25_°C_eV": {"CCSD(T)": -0.06, "ωB97M-V": -0.48, "ωB97M(2)": 0.17}}}, "doses": [{"dose": "Rh(CH2CHCH2)(CO)2", "sum": "Rh(CH2CHCH2)(CO)2(g) → Rh(s) + CCHC* + 2 CO(g) + 2 H2(g)", "steps": [{"step": "Rh(CH2CHCH2)(CO)2(g) → Rh(CH2CHCH2)(CO)2*", "rev-vdW-DF2": [-3.27, 0.0, 3.8, 3.7, 3.7], "r²SCAN+rVV10": [-3.78, 0.0, 3.8, 3.7, 3.7], "optB88-vdW": [-3.25, 0.0, 3.8, 3.7, 3.7], "RPBE": [-1.63, 0.0, 3.8, 3.7, 3.7]}, {"step": "Rh(CH2CHCH2)(CO)2* → Rh(CH2CHCH)(CO)2* + H*", "rev-vdW-DF2": [-0.18, 0.69, 6.8, 7.7, 8.4], "r²SCAN+rVV10": [-0.32, 0.57, 8.0, 8.7, 9.3], "optB88-vdW": [-0.02, 0.89, 4.6, 5.9, 6.8], "RPBE": [0.27, 1.21, 1.2, 3.1, 4.5], "bonds_at_the_saddle": "C–H 1.56 Å", "log10_prefactor": 13.8}, {"step": "Rh(CH2CHCH)(CO)2* → Rh(CO)2* + CH2CHCH*", "note": "Its top is the highest of several saddles.", "rev-vdW-DF2": [0.06, 7.0, 8.2, 9.0], "r²SCAN+rVV10": [0.01, 0.66, 6.9, 8.0, 8.8], "optB88-vdW": [0.12, 0.65, 6.9, 8.1, 8.9], "RPBE": [0.15, 0.61, 7.3, 8.4, 9.2], "bonds_at_the_saddle": "Rh–C 3.49 Å", "log10_prefactor": 13.8}, {"step": "Rh(CO)2* → Rh(CO)* + CO*", "rev-vdW-DF2": [0.16, 0.29, 10.0, 10.6, 11.0], "r²SCAN+rVV10": [0.25, 0.35, 9.4, 10.1, 10.5], "optB88-vdW": [0.13, 0.24, 10.6, 11.0, 11.4], "RPBE": [0.0, 0.12, 11.8, 12.0, 12.2], "bonds_at_the_saddle": "Rh–O 3.14 Å", "log10_prefactor": 13.1}, {"step": "CH2CHCH* → CH2CHC* + H*", "rev-vdW-DF2": [-0.22, 0.32, 10.7, 11.1, 11.4], "r²SCAN+rVV10": [-0.28, 0.3, 10.9, 11.3, 11.5], "optB88-vdW": [-0.15, 0.4, 9.9, 10.4, 10.8], "RPBE": [-0.17, 0.38, 10.1, 10.6, 11.0], "bonds_at_the_saddle": "C–H 1.57 Å", "log10_prefactor": 13.9}, {"step": "CH2CHC* → CHCHC* + H*", "rev-vdW-DF2": [0.02, 0.55, 8.4, 9.2, 9.8], "r²SCAN+rVV10": [-0.09, 0.49, 9.1, 9.8, 10.3], "optB88-vdW": [0.13, 0.66, 7.2, 8.2, 9.0], "RPBE": [0.15, 0.68, 7.0, 8.1, 8.9], "bonds_at_the_saddle": "C–H 1.58 Å", "log10_prefactor": 14.1}, {"step": "CHCHC* → CCHC* + H*", "rev-vdW-DF2": [0.23, 0.75, 6.4, 7.6, 8.4], "r²SCAN+rVV10": [0.19, 0.75, 6.4, 7.6, 8.4], "optB88-vdW": [0.32, 0.84, 5.5, 6.8, 7.8], "RPBE": [0.29, 0.81, 5.8, 7.1, 8.0], "bonds_at_the_saddle": "C–H 1.63 Å", "log10_prefactor": 14.2}, {"step": "Rh(CO)* → Rh* + CO*", "rev-vdW-DF2": [0.14, 0.35, 9.2, 9.9, 10.3], "r²SCAN+rVV10": [0.17, 0.31, 9.6, 10.2, 10.6], "optB88-vdW": [0.18, 0.34, 9.3, 9.9, 10.4], "RPBE": [0.25, 0.42, 8.5, 9.3, 9.8], "bonds_at_the_saddle": "Rh–C 2.54 Å", "log10_prefactor": 12.9}, {"step": "CO* → CO(g)", "times": "2", "rev-vdW-DF2": [2.1, 2.1, -5.7, -1.9, 0.7], "r²SCAN+rVV10": [2.3, 2.3, -7.8, -3.7, -0.8], "optB88-vdW": [2.0, 2.0, -4.6, -1.0, 1.5], "RPBE": [1.58, 1.58, -0.2, 2.7, 4.6], "log10_prefactor": 16.6}, {"step": "2 H* → H2*, with no saddle by assumption", "times": "2", "note": "Many starts of H2* fell apart as they relaxed on the learned potential PET-MAD, so the simulation lets it split and rejoin with no saddle, beside any path that has one. DFT didn't test that.", "reaction_energy_eV": {"rev-vdW-DF2": 0.57, "r²SCAN+rVV10": 0.62, "optB88-vdW": 0.53, "RPBE": 0.53}}, {"step": "H2* → H2(g)", "times": "2", "rev-vdW-DF2": [0.47, 0.47, 9.4, 10.2, 10.7], "r²SCAN+rVV10": [0.65, 0.65, 7.4, 8.6, 9.3], "optB88-vdW": [0.39, 0.39, 10.3, 10.9, 11.3], "RPBE": [0.22, 0.22, 12.0, 12.3, 12.6], "log10_prefactor": 14.3}, {"step": "Rh* → Rh(s)", "reaction_energy_eV": {"rev-vdW-DF2": -1.55, "r²SCAN+rVV10": -1.62, "optB88-vdW": -1.47, "RPBE": -1.36}}]}, {"dose": "H2", "sum": "CCHC* + 5/2 H2(g) → CH3CHCH2(g)", "steps": [{"step": "H2(g) → H2*", "times": "5/2", "rev-vdW-DF2": [-0.47, 0.0, 5.8, 5.7, 5.7], "r²SCAN+rVV10": [-0.65, 0.0, 5.8, 5.7, 5.7], "optB88-vdW": [-0.39, 0.0, 5.8, 5.7, 5.7], "RPBE": [-0.22, 0.0, 5.8, 5.7, 5.7]}, {"step": "H2* → 2 H*, with no saddle by assumption", "times": "5/2", "note": "Many starts of H2* fell apart as they relaxed on the learned potential PET-MAD, so the simulation lets it split and rejoin with no saddle, beside any path that has one. DFT didn't test that.", "reaction_energy_eV": {"rev-vdW-DF2": -0.57, "r²SCAN+rVV10": -0.62, "optB88-vdW": -0.53, "RPBE": -0.53}}, {"step": "CCHC* + H* → CHCHC*", "rev-vdW-DF2": [-0.23, 0.52, 7.6, 8.6, 9.3], "r²SCAN+rVV10": [-0.19, 0.57, 7.2, 8.2, 9.0], "optB88-vdW": [-0.32, 0.52, 7.6, 8.6, 9.3], "RPBE": [-0.29, 0.52, 7.6, 8.6, 9.3], "bonds_at_the_saddle": "C–H 1.63 Å", "log10_prefactor": 13.2}, {"step": "CHCHC* + H* → CH2CHC*", "rev-vdW-DF2": [-0.02, 0.53, 7.3, 8.4, 9.1], "r²SCAN+rVV10": [0.09, 0.58, 6.8, 8.0, 8.8], "optB88-vdW": [-0.13, 0.54, 7.3, 8.3, 9.1], "RPBE": [-0.15, 0.53, 7.4, 8.4, 9.1], "bonds_at_the_saddle": "C–H 1.58 Å", "log10_prefactor": 13.1}, {"step": "CH2CHC* + H* → CH2CHCH*", "rev-vdW-DF2": [0.22, 0.54, 7.4, 8.4, 9.2], "r²SCAN+rVV10": [0.28, 0.59, 7.0, 8.1, 8.9], "optB88-vdW": [0.15, 0.55, 7.4, 8.4, 9.2], "RPBE": [0.17, 0.55, 7.4, 8.4, 9.2], "bonds_at_the_saddle": "C–H 1.57 Å", "log10_prefactor": 13.2}, {"step": "CH2CHCH* + H* → CH2CHCH2*", "rev-vdW-DF2": [-0.06, 0.48, 7.8, 8.8, 9.4], "r²SCAN+rVV10": [0.0, 0.51, 7.5, 8.5, 9.2], "optB88-vdW": [-0.17, 0.48, 7.8, 8.7, 9.4], "RPBE": [-0.19, 0.49, 7.7, 8.6, 9.3], "bonds_at_the_saddle": "C–H 1.60 Å", "log10_prefactor": 13.0}, {"step": "CH2CHCH2* + H* → CH3CHCH2*", "rev-vdW-DF2": [0.39, 0.74, 5.0, 6.4, 7.4], "r²SCAN+rVV10": [0.47, 0.8, 4.3, 5.8, 6.9], "optB88-vdW": [0.31, 0.75, 4.8, 6.3, 7.3], "RPBE": [0.19, 0.69, 5.4, 6.8, 7.7], "bonds_at_the_saddle": "C–H 1.34 Å", "log10_prefactor": 12.9}, {"step": "CH3CHCH2* → CH3CHCH2(g)", "rev-vdW-DF2": [1.27, 1.27, 4.0, 6.2, 7.7], "r²SCAN+rVV10": [1.54, 1.54, 1.1, 3.8, 5.7], "optB88-vdW": [1.26, 1.26, 4.1, 6.3, 7.8], "RPBE": [0.29, 0.29, 13.0, 13.1, 13.1], "log10_prefactor": 17.4}]}]}, "competing_reactions": {"fastest_steps_of_each_reactant_and_ligand": {"Rh(CH2CHCH2)(CO)2*": [{"step": "Rh(CH2CHCH2)(CO)2* → Rh(CH2CHCH2)(CO)* + CO*", "rev-vdW-DF2": [-0.11, 0.25, 10.7, 11.1, 11.5], "r²SCAN+rVV10": [-0.1, 0.24, 10.8, 11.3, 11.6], "optB88-vdW": [-0.07, 0.26, 10.6, 11.1, 11.4], "RPBE": [-0.14, 0.22, 11.1, 11.5, 11.7], "bonds_at_the_saddle": "Rh–C 2.76 Å", "log10_prefactor": 13.4}, {"step": "Rh(CH2CHCH2)(CO)2* → Rh(CO)2* + CH2CHCH2*", "note": "Its top is the highest of several saddles.", "rev-vdW-DF2": [-0.18, 0.53, 7.6, 8.4, 9.0], "r²SCAN+rVV10": [-0.3, 0.5, 7.9, 8.7, 9.2], "optB88-vdW": [-0.08, 0.61, 6.8, 7.8, 8.4], "RPBE": [0.23, 0.93, 3.4, 4.9, 6.0], "bonds_at_the_saddle": "Rh–C 2.20 Å", "log10_prefactor": 13.1}, {"step": "Rh(CH2CHCH2)(CO)2* → Rh(CH2CHCH)(CO)2* + H*", "values": "as above"}, {"step": "Rh(CH2CHCH2)(CO)2* → Rh(CH2CHCH2)(CO)2(g)", "rev-vdW-DF2": [3.27, 3.27, -15.7, -9.8, -5.7], "r²SCAN+rVV10": [3.78, 3.78, -21.2, -14.3, -9.5], "optB88-vdW": [3.25, 3.25, -15.5, -9.7, -5.5], "RPBE": [1.63, 1.63, 1.7, 4.6, 6.6], "log10_prefactor": 18.9}], "CH3CH2I*": [{"step": "CH3CH2I* → C2H4* + H* + I*", "note": "In DFT further bonds parted beyond its top. No minimum was found for CH2CH2I*, whose pieces stand for it.", "rev-vdW-DF2": [-1.58, 0.19, 11.8, 12.0, 12.2], "r²SCAN+rVV10": [-1.86, 0.21, 11.7, 11.9, 12.0], "optB88-vdW": [-1.49, 0.2, 11.7, 11.9, 12.1], "RPBE": [-1.22, 0.26, 11.1, 11.4, 11.6], "bonds_at_the_saddle": "C–H 1.20 Å", "log10_prefactor": 13.7}, {"step": "CH3CH2I* → C2H5* + I*", "rev-vdW-DF2": [-1.21, 0.39, 9.6, 10.2, 10.7], "r²SCAN+rVV10": [-1.4, 0.39, 9.6, 10.2, 10.7], "optB88-vdW": [-1.21, 0.4, 9.5, 10.1, 10.6], "RPBE": [-1.01, 0.54, 8.0, 8.9, 9.5], "bonds_at_the_saddle": "C–I 2.73 Å", "log10_prefactor": 13.6}, {"step": "CH3CH2I* → CH3CH2I(g)", "rev-vdW-DF2": [1.34, 1.34, 2.5, 4.8, 6.5], "r²SCAN+rVV10": [1.57, 1.57, 0.1, 2.8, 4.7], "optB88-vdW": [1.32, 1.32, 2.7, 5.0, 6.6], "RPBE": [0.32, 0.32, 13.0, 13.1, 13.1], "log10_prefactor": 16.6}], "H2*": [{"step": "H2* → 2 H*", "rev-vdW-DF2": [-0.57, 0.02, 13.0, 13.1, 13.1], "r²SCAN+rVV10": [-0.62, 0.01, 13.0, 13.1, 13.1], "optB88-vdW": [-0.53, 0.04, 13.0, 13.1, 13.1], "RPBE": [-0.53, 0.03, 13.0, 13.1, 13.1], "bonds_at_the_saddle": "H–H 1.17 Å", "log10_prefactor": 13.3}, {"step": "H2* → H2(g)", "values": "as above"}], "CH2CHCH2*": [{"step": "CH2CHCH2* → CH2CHCH* + H*", "rev-vdW-DF2": [0.06, 0.53, 8.2, 9.0, 9.5], "r²SCAN+rVV10": [0.0, 0.5, 8.6, 9.3, 9.8], "optB88-vdW": [0.17, 0.66, 6.9, 7.9, 8.6], "RPBE": [0.19, 0.68, 6.7, 7.7, 8.4], "bonds_at_the_saddle": "C–H 1.60 Å", "log10_prefactor": 13.7}], "CO*": [{"step": "CO* → CO(g)", "values": "as above"}, {"step": "CO* → C* + O*", "rev-vdW-DF2": [0.96, 2.8, -16.9, -11.8, -8.2], "r²SCAN+rVV10": [0.79, 2.83, -17.2, -12.1, -8.4], "optB88-vdW": [1.0, 2.84, -17.4, -12.2, -8.5], "RPBE": [1.24, 3.04, -19.5, -13.9, -10.0], "bonds_at_the_saddle": "C–O 1.86 Å", "log10_prefactor": 12.8}]}, "the_precursor_alone": {"about": "One dose and purge of the precursor on the clean face at 400 °C, in rev-vdW-DF2's simulation.", "gases_given_off_less_taken_up_per_nm2": {"CO(g)": 610, "C2H2(g)": 450, "H2(g)": 310, "Rh(CH2CHCH2)(CO)2(g)": -300, "CH3CHCH2(g)": 0.23}, "left_on_each_nm2": {"CCHC*": 3.6, "C2*": 0.52, "C*": 0.12}, "one_of_its_routes": "Rh(CH2CHCH2)(CO)2(g) → Rh(s) + 3/2 C2H2(g) + 2 CO(g) + H2(g)", "steps": [{"step": "Rh(CH2CHCH2)(CO)2(g) → Rh(CH2CHCH2)(CO)2*", "values": "as above"}, {"step": "Rh(CH2CHCH2)(CO)2* → Rh(CH2CHCH2)(CO)* + CO*", "values": "as above"}, {"step": "Rh(CH2CHCH2)(CO)* → Rh(CH2CHCH2)* + CO*", "rev-vdW-DF2": [0.08, 0.19, 10.6, 11.0, 11.2], "r²SCAN+rVV10": [0.12, 0.2, 10.5, 10.9, 11.1], "optB88-vdW": [0.13, 0.2, 10.5, 10.9, 11.1], "RPBE": [0.06, 0.21, 10.4, 10.8, 11.1], "bonds_at_the_saddle": "Rh–O 3.15 Å", "log10_prefactor": 12.6}, {"step": "Rh(CH2CHCH2)* → Rh* + CH2CHCH2*", "rev-vdW-DF2": [0.16, 0.38, 8.5, 9.1, 9.5], "r²SCAN+rVV10": [0.1, 0.34, 9.0, 9.5, 9.8], "optB88-vdW": [0.17, 0.41, 8.1, 8.8, 9.2], "RPBE": [0.56, 0.82, 3.8, 5.2, 6.2], "bonds_at_the_saddle": "Rh–C 2.18 Å", "log10_prefactor": 12.4}, {"step": "CH2CHCH2* → CH2CHCH* + H*", "values": "as above"}, {"step": "CH2CHCH* → CH2CHC* + H*", "values": "as above"}, {"step": "CH2CHC* → CHCHC* + H*", "values": "as above"}, {"step": "CHCHC* → CCHC* + H*", "values": "as above"}, {"step": "CCHC* → CHC* + C*", "rev-vdW-DF2": [-0.02, 1.13, 2.1, 4.2, 5.6], "r²SCAN+rVV10": [-0.18, 1.13, 2.2, 4.2, 5.6], "optB88-vdW": [0.04, 1.13, 2.2, 4.2, 5.6], "RPBE": [0.07, 1.18, 1.6, 3.7, 5.2], "bonds_at_the_saddle": "C–C 2.15 Å", "log10_prefactor": 14.1}, {"step": "CHC* + H* → C2H2*", "rev-vdW-DF2": [-0.27, 0.7, 6.0, 7.3, 8.3], "r²SCAN+rVV10": [-0.17, 0.75, 5.4, 6.8, 7.8], "optB88-vdW": [-0.4, 0.7, 6.0, 7.3, 8.3], "RPBE": [-0.39, 0.7, 6.0, 7.3, 8.2], "bonds_at_the_saddle": "C–H 1.61 Å", "log10_prefactor": 13.5}, {"step": "CO* → CO(g)", "times": "2", "values": "as above"}, {"step": "C* + H* → CH*", "rev-vdW-DF2": [-0.28, 0.74, 5.5, 6.9, 7.8], "r²SCAN+rVV10": [-0.17, 0.82, 4.7, 6.2, 7.3], "optB88-vdW": [-0.35, 0.74, 5.5, 6.9, 7.9], "RPBE": [-0.37, 0.73, 5.6, 7.0, 8.0], "bonds_at_the_saddle": "C–H 1.61 Å", "log10_prefactor": 13.4}, {"step": "2 CH* → C2H2*", "times": "1/2", "rev-vdW-DF2": [0.46, 1.14, 0.6, 2.8, 4.3], "r²SCAN+rVV10": [0.57, 1.21, -0.1, 2.1, 3.7], "optB88-vdW": [0.4, 1.13, 0.7, 2.9, 4.4], "RPBE": [0.4, 1.13, 0.8, 2.9, 4.4], "bonds_at_the_saddle": "C–C 2.31 Å", "log10_prefactor": 12.8}, {"step": "C2H2* → C2H2(g)", "times": "3/2", "rev-vdW-DF2": [2.86, 2.86, -13.0, -7.8, -4.2], "r²SCAN+rVV10": [3.15, 3.15, -16.1, -10.4, -6.4], "optB88-vdW": [2.71, 2.71, -11.5, -6.6, -3.1], "RPBE": [2.1, 2.1, -5.0, -1.2, 1.5], "log10_prefactor": 17.3}, {"step": "2 H* → H2*, with no saddle by assumption", "values": "as above"}, {"step": "H2* → H2(g)", "values": "as above"}, {"step": "Rh* → Rh(s)", "values": "as above"}]}, "by_thermodynamics": {"about": "Each reactant's most favourable overall reaction by itself or with the film, whatever its rate, among the calculated solids and this network's gases, by rev-vdW-DF2's free energy at 300 °C.", "Rh(CH2CHCH2)(CO)2": {"reaction": "Rh(CH2CHCH2)(CO)2(g) → Rh(s) + 11/4 C(s) + CO2(g) + 5/4 CH4(g)", "electronic energy, and free energy at 200, 300 and 400 °C with each gas at 1 bar, in eV": {"rev-vdW-DF2": [-2.98, -3.39, -3.47, -3.55], "r²SCAN+rVV10": [-3.1, -3.51, -3.59, -3.67], "optB88-vdW": [-2.92, -3.33, -3.41, -3.49], "RPBE": [-2.18, -2.58, -2.67, -2.74]}, "agreement": "The functionals agree on the sign at 300 °C, where they differ by up to 0.92 eV, or 28% of its mean size."}, "CH3CH2I": {"reaction": "1/3 Rh(s) + CH3CH2I(g) → 1/3 RhI3(s) + 3/4 C(s) + 5/4 CH4(g)", "electronic energy, and free energy at 200, 300 and 400 °C with each gas at 1 bar, in eV": {"rev-vdW-DF2": [-1.23, -1.23, -1.22, -1.21], "r²SCAN+rVV10": [-1.34, -1.34, -1.33, -1.33], "optB88-vdW": [-1.33, -1.33, -1.32, -1.32], "RPBE": [-0.8, -0.8, -0.79, -0.78]}, "agreement": "The functionals agree on the sign at 300 °C, where they differ by up to 0.54 eV, or 46% of its mean size."}, "H2": "none"}, "decomposition_in_the_gas": {"method": "Single points in Gaussian bases in our DFT code, on PBE0-D3(BJ) structures, for the single steps that a search with the learned potential OrbMol-v2 found likeliest. Saddles have transition-state theory's rates, and bonds that break without one a ceiling, from rejoining at every collision. The rates are for 10 Pa of the vapour in 100 Pa of N2, and are forward ones alone, so less is lost where the products rejoin. Surfaces, chains and routes of several steps aren't counted, and can be far faster. Against 5 measured rates of silanes' and aluminium alkyls' eliminations at high pressure, the rates were off by a mean factor of 18.1 in ωB97M-V, 19.8 in PBE0-D3(BJ) and 86.0 in r²SCAN-D4. As free-energy barriers, in ωB97M-V, 8 differences between them of over 0.2 eV (0.68 on average) were 29% off, and 100% had the right sign. So ωB97M-V missed our pass mark (tenfold, with differences under 50% off and 85% right in sign). No transition metal's rate was checked, nor the slowing at low pressure. These rates aren't in the simulation.", "Rh(CH2CHCH2)(CO)2": {"fastest_at_400_°C": "Rh(CH2CHCH2)(CO)2 → Rh(CH2CHCH2)(CO) + CO", "log10 of a ceiling on the calculated channels' forward rate per second at 200, 300 and 400 °C": {"ωB97M-V": [-1.3, 1.8, 3.7], "PBE0-D3(BJ)": [-3.8, 0.0, 2.5], "r²SCAN-D4": [-5.3, -1.3, 1.5], "ωB97M(2)": [-3.3, 0.4, 2.8], "CCSD(T)": [-2.2, 1.2, 3.3]}}, "CH3CH2I": {"fastest_at_400_°C": "CH3CH2I → C2H5 + I", "log10 of a ceiling on the calculated channels' forward rate per second at 200, 300 and 400 °C": {"ωB97M-V": [-9.1, -5.1, -2.4], "PBE0-D3(BJ)": [-9.4, -5.3, -2.5], "r²SCAN-D4": [-8.0, -4.2, -1.5], "ωB97M(2)": [-10.2, -6.0, -3.1], "CCSD(T)": [-10.0, -5.8, -3.0]}}, "H2": {"fastest_at_400_°C": "H2 → 2 H", "log10 of a ceiling on the calculated channels' forward rate per second at 200, 300 and 400 °C": {"ωB97M-V": [-39.8, -31.6, -25.8], "PBE0-D3(BJ)": [-38.0, -30.1, -24.5], "r²SCAN-D4": [-39.4, -31.3, -25.6], "ωB97M(2)": [-39.8, -31.6, -25.8], "CCSD(T)": [-40.2, -31.9, -26.1]}}}}, "simulated_growth": {"about": "Simulated every 25 °C. Growth is the metal's atoms a nm² in the last cycle, and counts from 0.15. It's unlimited, as in chemical vapour deposition, if it's over 30 or if a dose of the precursor by itself still deposits over a quarter as much after 200 to 1,900 s of it, on the shared steps, which lack any traps or routes that this cycle's add. That deposit may then still be changing, by tenfold or more. What one reactant deposits otherwise is named at about that share, and etching is a net loss of the metal. Such rates assume an endless supply of gas. Self-limited growth needn't be saturated, since the cycle may clear the residues that stop a reactant by itself. A window is where growth is self-limited, the metal's share of the deposit is within 9 at.% of the film's, the precursor doesn't go on depositing with its residues, and no foreign solid is named. One is named only if it's favoured at the end of every dose (in unlimited growth, of the precursor's), among the elements and the incomplete set of compounds, nearly all binary, that were calculated. The face also has to hold over one atom a nm² of each of its foreign elements, even if only in whole ligands, so a solid may be favoured within a window too. Of several, the one that gains most for each of its atoms is named, though another may be more stable. All four functionals put every checked deposition from a halide, a carbonyl or RuO4 too far uphill, by about half of its enthalpy's mean size, so a lack of growth, or etching, may be false even where they agree.", "doubt": "The precursor's carbon has no sink in the model's main runs, so any that stays shuts the face, and limits the growth by assumption. A lack of deposition by the precursor alone, or a window's upper end, is therefore no sign that it's stable. In the other limit, if its carbon can also become graphite with no barrier, which may be too easy, the precursor alone first goes on depositing at 200 °C in rev-vdW-DF2. Only bare C atoms and chains become graphite, so any other fragments can jam the face, and delay that by over 100 K.", "rev-vdW-DF2": {"°C": [100, 150, 200, 250, 300, 350, 400], "Rh in a cycle": [0.35, 3.3, 3.9, 5.2, 17, 81, 300], "Rh from the precursor alone, with no sink for its carbon": [0, 0, 0.053, 1.2, 13, 77, 300], "Rh from the precursor alone, if its residues can form solids, and its carbon graphite, with no barrier": [0, 0, 4.1, 6.1, 40, 430, 3400], "C left in broken ligands by its first dose": [7.2, 12, 12, 12, 12, 12, 12], "at_75_°C_where_the_cycles_give_no_growth": {"left_on_each_nm2": {"CO*": 12, "I*": 7.0, "H*": 0.99}, "most_limiting_step": "CO* → CO(g), in the dose and purge of Rh(CH2CHCH2)(CO)2. Its barrier on the bare face is 2.10 eV. Made ten times faster both ways, it raises the growth a few cycles later from 0.04 to 0.24, the most of 8 tried that pile up no residue. Over the last 20 of 200 more cycles the mean growth is 0.24 with that haste, and 0.04 without."}}, "r²SCAN+rVV10": {"outcomes": {"50 to 100 °C": "no growth of Rh", "125 to 250 °C": "self-limited growth", "275 to 650 °C": "unlimited growth, with solid C favoured"}, "°C": [100, 150, 200, 250, 300, 350, 400], "Rh in a cycle": [0.044, 1.4, 4.2, 4.6, 10, 51, 220], "Rh from the precursor alone, with no sink for its carbon": [0.009, 0, 0.043, 0.53, 6.2, 46, 220], "Rh from the precursor alone, if its residues can form solids, and its carbon graphite, with no barrier": [0.009, 0, 0.085, 5.0, 18, 170, 1400], "C left in broken ligands by its first dose": [7.1, 7.9, 12, 12, 12, 12, 12], "at_100_°C_where_the_cycles_give_no_growth": {"left_on_each_nm2": {"CO*": 12, "H*": 7.6, "I*": 7.0}, "most_limiting_step": "CO* → CO(g), in the dose and purge of Rh(CH2CHCH2)(CO)2. Its barrier on the bare face is 2.30 eV. Made ten times faster both ways, it raises the growth a few cycles later from 0.044 to 0.24, the most of 8 tried that pile up no residue. Over the last 20 of 200 more cycles the mean growth is 0.24 with that haste, and 0.044 without."}}, "optB88-vdW": {"outcomes": {"50 °C": "no growth of Rh", "75 to 100 °C": "self-limited growth", "125 to 150 °C": "self-limited growth, with solid C favoured", "175 to 225 °C": "self-limited growth", "250 to 650 °C": "unlimited growth, with solid C favoured"}, "°C": [100, 150, 200, 250, 300, 350, 400], "Rh in a cycle": [0.94, 3.6, 4.2, 8.7, 73, 610, 3100], "Rh from the precursor alone, with no sink for its carbon": [0, 0.0088, 0.18, 4.6, 69, 610, 3100], "Rh from the precursor alone, if its residues can form solids, and its carbon graphite, with no barrier": [0, 0.0099, 4.2, 9.3, 90, 940, 6900], "C left in broken ligands by its first dose": [7.5, 12, 12, 12, 12, 12, 12], "at_50_°C_where_the_cycles_give_no_growth": {"left_on_each_nm2": {"CO*": 12, "I*": 7.0, "H*": 0.26}, "most_limiting_step": "CO* → CO(g), in the dose and purge of Rh(CH2CHCH2)(CO)2. Its barrier on the bare face is 2.00 eV. Made ten times faster both ways, it raises the growth a few cycles later from 0.029 to 0.17, the most of 8 tried that pile up no residue. Over the last 20 of 200 more cycles the mean growth is 0.17 with that haste, and 0.029 without."}}, "RPBE": {"outcomes": {"50 °C": "no growth of Rh", "75 to 125 °C": "self-limited growth, with solid C favoured", "150 °C": "self-limited growth", "175 to 200 °C": "self-limited growth, with solid C favoured", "225 to 650 °C": "unlimited growth, with solid C favoured"}, "°C": [100, 150, 200, 250, 300, 350, 400], "Rh in a cycle": [1.9, 3.3, 3.9, 12, 67, 180, 360], "Rh from the precursor alone, with no sink for its carbon": [0, 0.015, 0.54, 9.2, 64, 180, 360], "Rh from the precursor alone, if its residues can form solids, and its carbon graphite, with no barrier": [0, 0.043, 4.3, 22, 390, 9000, 140000], "C left in broken ligands by its first dose": [8.1, 10, 10, 9.8, 8.8, 7.5, 6.5], "at_50_°C_where_the_cycles_give_no_growth": {"left_on_each_nm2": {"CO*": 7.4, "I*": 4.0}, "most_limiting_step": "CO* → CO(g), in the dose and purge of Rh(CH2CHCH2)(CO)2. Its barrier on the bare face is 1.58 eV. Made ten times faster both ways, it raises the growth a few cycles later from 0.076 to 0.39, the most of 8 tried that pile up no residue. Over the last 20 of 200 more cycles the mean growth is 0.39 with that haste, and 0.076 without."}}, "rev-vdW-DF2, if every adsorbate crowds every other": {"50 to 75 °C": "no growth of Rh", "100 to 225 °C": "self-limited growth", "250 to 650 °C": "unlimited growth, with solid C favoured"}, "rev-vdW-DF2, if a metal atom can join or leave the film with one halogen, as at a kink": {"50 to 75 °C": "no growth of Rh", "100 to 125 °C": "self-limited growth", "150 °C": "self-limited growth, with solid C favoured", "175 to 250 °C": "self-limited growth", "275 to 650 °C": "unlimited growth, with solid C favoured"}}, "one_simulated_cycle": {"about": "Cycle 100 of rev-vdW-DF2's simulation at 200 °C, on each nm². Only the largest amounts are given.", "doses": [{"dose": "Rh(CH2CHCH2)(CO)2", "gases_given_off_less_taken_up": {"CO(g)": 7.9, "H2(g)": 7.3, "Rh(CH2CHCH2)(CO)2(g)": -3.9, "C2H2(g)": 0.33}, "left_after_its_purge": {"I*": 4.9, "CCHC*": 3.9, "CH3C*": 0.092}}, {"dose": "CH3CH2I", "gases_given_off_less_taken_up": {"H2(g)": 0.14, "CH3CH2I(g)": -0.054, "C2H4(g)": 0.054, "C2H2(g)": 0.025}, "left_after_its_purge": {"I*": 5.0, "CCHC*": 4.0}}, {"dose": "H2", "gases_given_off_less_taken_up": {"H2(g)": -15, "CH4(g)": 5.7, "CH3CHCH2(g)": 1.8, "HI(g)": 0.054}, "left_after_its_purge": {"I*": 4.9, "C*": 0.93}}]}, "simulated_window_up_to_400_°C": {"rev-vdW-DF2": "100 to 125 and 175 to 250 °C", "r²SCAN+rVV10": "125 to 250 °C", "optB88-vdW": "75 to 100 and 175 to 225 °C", "RPBE": "150 °C", "agreement": "All have one, but no temperature is in all of them.", "rev-vdW-DF2, if every adsorbate crowds every other": "100 to 225 °C", "rev-vdW-DF2, if a metal atom can join or leave the film with one halogen, as at a kink": "100 to 125 and 175 to 250 °C", "what the precursor's own deposition leaves of each window if its carbon can also become graphite with no barrier": {"rev-vdW-DF2": "100 to 125 and 175 °C", "r²SCAN+rVV10": "125 to 200 °C", "optB88-vdW": "75 to 100 °C", "RPBE": "150 °C"}, "caveat": "Within rev-vdW-DF2's window, a long dose of the precursor by itself favours solid C. It might go on decomposing on that solid, which the model can't show, so a real window may end far lower.", "solids_within_a_cycle": "At 200 °C rev-vdW-DF2 favours solid C after Rh(CH2CHCH2)(CO)2, by 1.19 eV an atom; and C after CH3CH2I, by 1.16 eV an atom. The model keeps such atoms on top, for another dose to remove, so a real film may be less pure, or that solid.", "self-limited growth, without the window's other conditions": {"rev-vdW-DF2": "100 to 250 °C", "r²SCAN+rVV10": "125 to 250 °C", "optB88-vdW": "75 to 225 °C", "RPBE": "75 to 200 °C"}}}